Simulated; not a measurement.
{"formula": "Rh4Ir5", "space_group": "Immm", "property": "plasma frequency and Fermi velocity", "method": {"name": "r²SCAN", "program": "The DFT code and BoltzTraP2 26.3.1", "known_error": "In our tests on 28 metals, its plasma frequencies missed the measured ones by 13% in the median and were mostly too high, most of all in the magnets Fe and FeSn, at 1.7 and 2.6 times the measured."}, "notes": ["BoltzTraP2 interpolated the bands from 14450 irreducible k-points. The sums over the Fermi surface are at 300 K, without spin–orbit coupling. The plasma frequency is Drude's, unscreened. All electrons are taken to have one mean free path λ, which isn't calculated. Correlations that make electrons heavier are left out."], "caution": "The crystal's structure or ground state is in some doubt; see the notes after the results.", "structure": {"cell": {"a": 2.704, "b": 8.112, "c": 11.473}, "sites": [["Rh", "4g", 0, 0.3316, 0], ["Rh", "4i", 0, 0, 0.3328], ["Ir", "2a", 0, 0, 0], ["Ir", "8l", 0, 0.3332, 0.3326]], "relaxed_in": "r²SCAN", "starting_structure": "a calculated one from the Alexandria database"}, "values": {"plasma_frequency_eV": 8.46, "rms_fermi_velocity_1e5_m_per_s": 6.22, "resistivity_times_mean_free_path_1e-16_ohm_m2": 4.56, "lowest_plasma_frequency_eV": 7.99, "highest_plasma_frequency_eV": 9.12, "resistivity_times_mean_free_path_along_best_axis_1e-16_ohm_m2": 3.86, "resistivity_times_mean_free_path_along_worst_axis_1e-16_ohm_m2": 5.04}, "ground_state": {"method": "r²SCAN", "program": "dft", "energy_above_hull_meV_per_atom": 7, "magnetic_order": "none"}, "notes_on_the_results": {"notes": ["The plasma frequency is 9.12 eV along a, 8.23 along b and 7.99 along c, with a root mean square of 8.46. On their own k-mesh, these sums have 0.99 states per eV and atom at the Fermi level.", "The resistivity times λ is 3.86 × 10⁻¹⁶ Ω m² along a, 5.00 along b and 5.04 along c, with a harmonic mean of 4.56.", "The remaining notes are on the crystal's structure and ground state.", "The crystal lies 7 meV per atom above another structure of this formula, one from OQMD in space group I4/mmm."]}, "run_times": {"this_property": ["r²SCAN single point with band energies (9 atoms, 375 k-points, bands at 102 k-points): 27 s on 4 vCPUs (Intel Xeon).", "r²SCAN single point with band energies, 33 runs (9 atoms, 375 k-points): from 10 s (bands at 320 k-points) to 34 s (bands at 850 k-points) on 16 vCPUs, summing to 12 min.", "BoltzTraP2, band interpolation and Boltzmann transport, 4 runs (9 atoms, 19 bands): from 12 s (102 irreducible k-points) to 30 s (1,781 irreducible k-points) on 4 vCPUs (AMD EPYC), summing to 84 s.", "BoltzTraP2, band interpolation and Boltzmann transport, 2 runs (9 atoms, 19 bands): 85 s (5,040 irreducible k-points) and 12 min (14,450 irreducible k-points) on 32 vCPUs (AMD EPYC).", "Together these used 11 vCPU-hours."]}}